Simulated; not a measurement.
{"title": "Y dissolved in TaC", "series": ["Guests in TaC, on the Ta site", "Y in conducting carbides, on a metal's site"], "method": "Plane-wave PAW DFT in our DFT code, in a neutral periodic cell of the ideal crystal, of fixed size, at 0 K, with no zero-point energy or spin–orbit coupling. The learned potential PET-OMat-S 1.0 proposed starting structures, and gives none of the values. r²SCAN relaxed them with quicker settings: a 2×2×2 k-mesh, a smearing of 0.2 eV, coarser grids, larger cores for a host's late metals, and plane waves that fade out around 390 eV. r²SCAN's energies are single points at those structures, on a 5×5×5 mesh (interpolated from a coarser one) with that cutoff at 390 eV and a search for lower electronic and magnetic states, and are extrapolated from a smearing of 0.1 eV to none. PBEsol, RPBE and optB86b-vdW gave single points on the coarse mesh, with spin only where r²SCAN has moments and with those structures stretched to each one's own lattice, and take r²SCAN's correction for the mesh. Tantalum has 13 valence electrons.", "definitions": "A solution energy is that of putting one guest atom in the crystal, and is positive where that costs energy. The guest comes from hexagonal close-packed Y. A removed host atom goes to a reservoir at either of two limits. Each is where the host meets that pure element (body-centred cubic Ta; diamond) or, if that comes first, where the other element's vacancies cost nothing. Each method has its own limits, which are named as in r²SCAN. These are outer bounds, which ignore antisites, the host's other compounds and any that the guest would form. A relaxation volume is by how much the defect would swell a free crystal, from the cell's pressure. The strain energy is roughly what that swelling would take off the solution energy, and hasn't been taken off. A route's highest saddle includes the making of any vacancy, and so is its activation energy in equilibrium, along its easiest direction. Routes and sites that aren't listed aren't compared, and may be lower.", "known_errors": "These solution energies haven't been checked against measurements. In compounds, activation energies were on average 51% off the measured ones, and 9 of 10 were too high. That misses our mark for the values. In tests, a final mesh 1.6 times as dense moved 9 solution energies by 0.03 eV on average (0.9% of their size, and 0.06 eV at most). Cells of twice the size moved 15 solution energies by 0.05 eV on average (1.4% of their size, and 0.19 eV at most). VASP in our DFT code's place moved 9 solution energies by 0.01 eV on average (0.3% of their size, and 0.03 eV at most).", "host": {"name": "TaC", "structure": "rock salt", "space_group": "Fm-3m (225)", "r²SCAN lattice constants, Å": [4.462, 4.462, 4.462], "r²SCAN bulk modulus, GPa": 336, "supercell": "128 sites, at least 12.62 Å from their images", "formation energy, eV per atom": {"r²SCAN": -0.74, "PBEsol": -0.68, "RPBE": -0.65, "optB86b-vdW": -0.7}, "r²SCAN mean Bader charges, e": {"Ta": 2.01, "C": -2.01}, "r²SCAN chemical potentials, in eV from the pure elements'": {"Ta-rich (where C vacancies cost nothing)": {"Ta": -0.85, "C": -0.63}, "C-rich": {"Ta": -1.48, "C": 0.0}}}, "sites": {"on the Ta site": {"solution energy, eV": {"against pure Ta": {"r²SCAN": 0.5, "PBEsol": 0.69, "RPBE": 0.61, "optB86b-vdW": 0.49}, "Ta-rich (where C vacancies cost nothing)": {"r²SCAN": -0.35, "PBEsol": -0.25, "RPBE": -0.27, "optB86b-vdW": -0.3}, "C-rich": {"r²SCAN": -0.98, "PBEsol": -0.68, "RPBE": -0.69, "optB86b-vdW": -0.9}}, "agreement": "r²SCAN, PBEsol, RPBE and optB86b-vdW put its value against pure Ta from 0.49 to 0.69 eV, a spread of 40% of r²SCAN's value.", "in r²SCAN": {"guest's nearest atoms' distances, Å": {"C": [2.33, 2.33, 2.33, 2.33, 2.33, 2.33]}, "guest's Bader charge, e": 1.73, "guest's Bader volume, Å³": 11.0, "guest's moment, μB": 0.0, "relaxation volume, Å³": 6.8, "those distances in the perfect crystal, Å": {"C": [2.23, 2.23, 2.23, 2.23, 2.23, 2.23]}, "guest's distance from the site, Å": 0.0, "largest move of a host atom, Å": 0.1, "strain energy of the fixed cell, eV": 0.03, "atoms around the guest (x y z from it, Å)": "C 0.00 -2.33 0.00; C 0.00 0.00 -2.33; C -2.33 0.00 0.00; C 0.00 0.00 2.33; C 2.33 0.00 0.00; C 0.00 2.33 0.00; Ta 0.00 2.25 2.25; Ta 2.25 0.00 2.25; Ta 0.00 -2.25 -2.25; Ta 2.25 2.25 0.00; Ta -2.25 0.00 -2.25; Ta -2.25 -2.25 0.00; Ta 0.00 2.25 -2.25; Ta 2.25 0.00 -2.25; Ta 2.25 -2.25 0.00; Ta -2.25 2.25 0.00; Ta -2.25 0.00 2.25; Ta 0.00 -2.25 2.25"}}}, "compared": {"Ta-rich (where C vacancies cost nothing)": {"each route's highest saddle over the guest on its lowest site, eV": {"by Ta vacancies": {"r²SCAN": 8.0, "PBEsol": 8.93, "RPBE": 7.72, "optB86b-vdW": 8.57}}}, "C-rich": {"each route's highest saddle over the guest on its lowest site, eV": {"by Ta vacancies": {"r²SCAN": 7.37, "PBEsol": 8.5, "RPBE": 7.31, "optB86b-vdW": 7.98}}}}, "run_times": ["r²SCAN relaxation of the perfect supercell, in our DFT code (128 atoms): 65 s on 16 vCPUs (AMD EPYC).", "r²SCAN single points at the full cutoff, on the fine mesh with a search for lower electronic states, and on the coarse mesh, in our DFT code (128 atoms): 639 s on 16 vCPUs (AMD EPYC).", "single points in PBEsol, RPBE, optB86b-vdW, in our DFT code (128 atoms): 100 s on 8 vCPUs (AMD EPYC).", "relaxations of a reference crystal or molecule in each functional, in our DFT code, 8 runs (1 to 8 atoms): 4 to 22 s each on 8 vCPUs (AMD EPYC, Intel Xeon).", "a search for single sites' forms with the learned potential PET-OMat-S 1.0, which only proposes structures (128 atoms): 104 s on 4 vCPUs (AMD EPYC).", "r²SCAN relaxations of one site, in our DFT code (128 atoms): 109 s on 8 vCPUs (Intel Xeon 6975P-C).", "r²SCAN single points at the full cutoff, on the fine mesh with a search for lower electronic states, and on the coarse mesh, in our DFT code (128 atoms): 29 s on one H100.", "single points in PBEsol, RPBE, optB86b-vdW, in our DFT code (128 atoms): 10 s on one H100."]}